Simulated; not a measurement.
{"formula": "PdGa5", "space_group": "I4/mcm", "property": "plasma frequency and Fermi velocity", "method": {"name": "r²SCAN", "program": "The DFT code and BoltzTraP2 26.3.1", "known_error": "In our tests on 28 metals, its plasma frequencies missed the measured ones by 13% in the median and were mostly too high, most of all in the magnets Fe and FeSn, at 1.7 and 2.6 times the measured."}, "notes": ["BoltzTraP2 interpolated the bands from 1639 irreducible k-points. The sums over the Fermi surface are at 300 K, without spin–orbit coupling. The plasma frequency is Drude's, unscreened. All electrons are taken to have one mean free path λ, which isn't calculated. Correlations that make electrons heavier are left out."], "values": {"plasma_frequency_eV": 5.08, "rms_fermi_velocity_1e5_m_per_s": 9.24, "resistivity_times_mean_free_path_1e-16_ohm_m2": 19.0, "lowest_plasma_frequency_eV": 3.84, "highest_plasma_frequency_eV": 6.92, "resistivity_times_mean_free_path_along_best_axis_1e-16_ohm_m2": 11.2, "resistivity_times_mean_free_path_along_worst_axis_1e-16_ohm_m2": 29.0}, "structure": {"cell": {"a": 6.434, "c": 9.916}, "sites": [["Pd", "4a", 0, 0, 0.25], ["Ga", "4c", 0, 0, 0], ["Ga", "16l", 0.1453, 0.6453, 0.1395]], "relaxed_in": "r²SCAN", "starting_structure": "a measured one from the Crystallography Open Database"}, "ground_state": {"method": "r²SCAN", "program": "dft", "energy_above_hull_meV_per_atom": 12, "magnetic_order": "none"}, "notes_on_the_results": {"notes": ["The plasma frequency is 3.84 eV in the ab plane and 6.92 along c, with a root mean square of 5.08.", "The resistivity times λ is 29.0 × 10⁻¹⁶ Ω m² in the ab plane and 11.2 along c, with a harmonic mean of 19.0."]}, "run_times": {"this_property": ["r²SCAN single point with band energies (12 atoms, 6×6×6 k-mesh, bands at 40 k-points): 18 s on 4 vCPUs (AMD EPYC).", "r²SCAN single point with band energies, 8 runs (12 atoms, 6×6×6 k-mesh): from 9 s (bands at 102 k-points) to 57 s (bands at 1,639 k-points) on 16 vCPUs (AMD EPYC), summing to 2.8 min.", "BoltzTraP2, band interpolation and Boltzmann transport, 5 runs (12 atoms, 5 bands): from 8 s (40 irreducible k-points) to 25 s (1,639 irreducible k-points) on 4 vCPUs (AMD EPYC), summing to 73 s.", "Together these used 50 vCPU-minutes."]}}